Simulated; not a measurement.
{"material": "amorphous Si₅₈Al₃₅Ca₇ oxynitride with 14% N", "family": "silicate glasses and oxynitrides", "design": {"base": "Si", "second": "Ca", "second_percent": 7, "third": "Al", "third_percent": 35, "fourth": null, "fourth_percent": 0, "nitrogen": 14}, "nominal_atomic_percent": {"Al": 13.26, "Ca": 2.65, "N": 8.7, "O": 53.43, "Si": 21.97}, "method": "One cell of this glass, which learned potentials quenched from the melt and DFT then relaxed. One cell's values scatter about the glass's. Springs kept the hot anions from pairing. So fast a quench leaves more disorder than a real glass has, and the composition may really crystallise or unmix. VASP then calculated the cells in r²SCAN+rVV10 at one k-point, without spin. A cell counts as relaxed if no force is over 0.15 eV/Å. A learned potential proposes how the ions follow a strain or a field, and directions in which it slides are pinned. That can leave one cell's modulus a fifth too high. The moduli are Voigt's averages, an upper bound. Neighbours are counted within 1.32 times the cation's usual distance to its three nearest anions, and their means are over the cations. The mean bond length averages each kind of bond's median. The formation energy is from the elements' crystals and molecules, whose runs had their own cutoff and k-meshes, with no correction. The electrons' responses are plain r²SCAN's. The spectrum is of independent electrons on a finer mesh, with the empty bands raised by HSE06's shift. Tauc's line is fitted where α is 30,000 to 200,000 per cm, and no gap is given where it ends well below the cells' lowest transitions. The index is at 633 nm, from ε∞ in a finite field, with that spectrum's dispersion.", "check_against_measurements": {"summary": "Against measurements on dense films and bulk glasses of oxides and oxynitrides, this method's mean error, and its root-mean-square error in a change, were: density 1% low and 5% (45 cases); Young's modulus 18% low and 21% (29 cases); index 1% high and 3% (34 cases); dielectric constant κ 3% low and 37% (76 cases); Tauc gap 13% low and 23% (31 cases, and 1 with no value). Over amorphous materials of all sorts, they were 1% high and 2% for 50 bond lengths, and 1% high and 13% for 53 coordination numbers. No formation energy or thermal conductivity was compared.", "properties": {"density": {"bar": "met", "least_change_taken_as_resolved": "12%"}, "Young's modulus": {"bar": "missed, with an error in a change of 21% (23% among films), against a bar of 11% and 64% for predicting no change", "least_change_taken_as_resolved": "26%"}, "refractive index": {"bar": "missed, with an error in a change of 4.1% among films, against a bar of 3.5% and 19% for predicting no change", "least_change_taken_as_resolved": "7%"}, "dielectric constant κ": {"bar": "missed, with an error in a change of 37% (45% among films), against a bar of 15% and 90% for predicting no change", "least_change_taken_as_resolved": "57%"}, "Tauc gap": {"bar": "missed, with an error in a change of 23%, against a bar of 9% and 39% for predicting no change", "least_change_taken_as_resolved": "26%"}, "mean bond length": {"bar": "missed, with an error in a change of 2.7% among films, against a bar of 2% and 22% for predicting no change", "least_change_taken_as_resolved": "4%"}, "mean coordination number": {"bar": "missed, with an error in a change of 13% (15% among films), against a bar of 10% and 69% for predicting no change", "least_change_taken_as_resolved": "17%"}}}, "atoms_in_the_cell": {"Al": 13, "Ca": 2, "N": 9, "O": 52, "Si": 22}, "density_g_per_cm3": 2.655, "youngs_modulus_gpa": 93.113, "mean_coordination": 4.189, "mean_bond_length_angstrom": 1.761, "formation_energy_ev_per_atom": -2.716, "bulk_modulus_gpa": 66.098, "shear_modulus_gpa": 36.797, "failures": [], "structure_from_the_learned_potential": {"cubic_cell_side_angstrom": 10.81, "positions_angstrom": {"Al": [[9.481, 3.799, 4.162], [2.377, 2.382, 4.47], [10.057, 6.953, 7.607], [10.612, 0.721, 5.227], [6.727, 3.335, 7.834], [9.056, 1.841, 8.926], [7.46, 0.397, 6.758], [9.331, 8.479, 2.383], [6.225, 10.594, 4.41], [9.336, 3.063, 1.096], [1.36, 3.589, 1.646], [6.899, 4.311, 2.63], [1.659, 8.715, 6.764]], "Ca": [[0.413, 6.419, 0.985], [3.258, 1.407, 0.841]], "N": [[10.51, 5.255, 7.213], [5.584, 3.716, 6.413], [0.265, 10.695, 3.629], [10.074, 0.377, 9.611], [1.257, 9.785, 8.178], [10.227, 2.584, 7.681], [1.774, 5.174, 2.483], [4.871, 6.325, 5.028], [1.698, 2.083, 2.683]], "O": [[2.493, 9.119, 3.076], [1.922, 10.663, 10.386], [8.166, 4.28, 8.193], [6.54, 4.016, 0.959], [7.201, 6.397, 10.028], [3.522, 5.791, 6.94], [8.446, 8.814, 9.869], [6.785, 10.794, 2.749], [5.752, 1.534, 0.718], [1.28, 1.633, 5.923], [2.046, 6.578, 4.784], [9.264, 9.839, 1.266], [3.031, 3.727, 0.845], [8.749, 8.705, 4.002], [5.887, 8.273, 9.011], [0.211, 8.084, 2.716], [4.572, 5.338, 2.487], [7.113, 9.681, 5.68], [9.112, 8.08, 6.677], [0.282, 8.744, 10.511], [10.103, 1.573, 1.521], [10.585, 5.13, 4.111], [6.486, 9.979, 0.12], [7.72, 1.839, 7.723], [2.94, 6.432, 0.674], [4.624, 10.027, 4.319], [4.887, 7.908, 2.795], [3.281, 8.35, 6.266], [10.174, 2.128, 4.128], [8.696, 3.819, 5.684], [1.901, 3.903, 7.439], [4.596, 6.047, 9.578], [10.741, 4.041, 0.725], [6.393, 1.233, 5.474], [1.894, 5.646, 9.27], [8.998, 7.171, 1.103], [0.785, 9.005, 5.303], [1.697, 1.689, 8.611], [2.084, 4.016, 4.861], [9.233, 10.703, 6.013], [7.111, 10.41, 8.286], [6.153, 3.235, 3.752], [8.233, 2.471, 10.533], [8.619, 3.773, 2.586], [2.872, 8.106, 9.673], [5.877, 3.043, 9.347], [1.101, 7.153, 7.463], [6.115, 6.047, 7.526], [4.034, 2.043, 4.743], [6.875, 5.997, 3.159], [4.426, 10.323, 1.705], [9.758, 6.73, 9.364]], "Si": [[0.916, 0.38, 9.082], [9.776, 9.808, 10.582], [1.678, 9.145, 9.698], [5.369, 6.464, 3.406], [1.065, 2.538, 7.36], [1.376, 5.234, 4.115], [6.885, 9.438, 9.47], [6.559, 2.809, 10.758], [1.317, 5.417, 7.713], [5.094, 5.326, 6.444], [0.972, 9.165, 3.69], [5.981, 0.039, 1.378], [5.967, 6.659, 9.005], [3.372, 6.88, 5.672], [9.379, 4.013, 7.146], [3.105, 6.51, 9.886], [8.675, 9.119, 5.536], [5.494, 2.638, 5.073], [3.23, 5.156, 1.659], [0.169, 1.331, 2.819], [8.588, 7.136, 10.352], [4.077, 9.308, 3.023]]}}, "structure_relaxed_by_dft": {"cubic_cell_side_angstrom": 10.787, "positions_angstrom": {"Al": [[9.444, 3.781, 4.14], [2.332, 2.391, 4.466], [10.112, 6.906, 7.59], [10.602, 0.696, 5.212], [6.751, 3.387, 7.796], [9.04, 1.819, 8.906], [7.452, 0.416, 6.745], [9.299, 8.415, 2.397], [6.227, 10.562, 4.405], [9.303, 3.06, 1.075], [1.34, 3.572, 1.619], [6.88, 4.299, 2.629], [1.658, 8.737, 6.764]], "Ca": [[0.411, 6.396, 0.954], [3.252, 1.411, 0.828]], "N": [[10.619, 5.232, 7.131], [5.536, 3.701, 6.405], [0.251, 10.666, 3.599], [10.039, 0.358, 9.606], [1.279, 9.778, 8.194], [10.224, 2.593, 7.702], [1.75, 5.15, 2.468], [4.795, 6.291, 5.026], [1.69, 2.081, 2.664]], "O": [[2.484, 9.1, 3.066], [1.905, 10.636, 10.422], [8.184, 4.358, 8.128], [6.509, 4.023, 0.959], [7.2, 6.36, 9.979], [3.359, 5.79, 6.902], [8.446, 8.762, 9.849], [6.777, 10.783, 2.743], [5.744, 1.534, 0.679], [1.277, 1.609, 5.927], [1.99, 6.602, 4.721], [9.233, 9.779, 1.286], [3.016, 3.721, 0.825], [8.718, 8.642, 4.019], [5.894, 8.259, 8.974], [0.206, 8.04, 2.726], [4.549, 5.304, 2.501], [7.099, 9.657, 5.69], [9.114, 8.044, 6.706], [0.29, 8.695, 10.51], [10.068, 1.57, 1.499], [10.496, 5.152, 4.036], [6.496, 9.947, 0.123], [7.707, 1.871, 7.702], [2.931, 6.436, 0.708], [4.622, 10.013, 4.299], [4.872, 7.883, 2.793], [3.271, 8.371, 6.222], [10.161, 2.121, 4.12], [8.701, 3.808, 5.678], [1.977, 3.838, 7.45], [4.601, 6.04, 9.609], [10.705, 4.038, 0.698], [6.367, 1.227, 5.465], [1.934, 5.638, 9.25], [8.973, 7.119, 1.099], [0.776, 9.023, 5.306], [1.702, 1.677, 8.641], [1.986, 4.021, 4.862], [9.22, 10.674, 6.009], [7.157, 10.404, 8.285], [6.135, 3.219, 3.745], [8.207, 2.478, 10.491], [8.583, 3.739, 2.569], [2.907, 8.111, 9.685], [5.878, 3.111, 9.299], [1.15, 7.174, 7.463], [6.004, 6.029, 7.505], [3.992, 2.061, 4.727], [6.851, 5.978, 3.181], [4.421, 10.3, 1.685], [9.775, 6.669, 9.341]], "Si": [[0.904, 0.378, 9.099], [9.757, 9.766, 10.581], [1.687, 9.122, 9.704], [5.338, 6.438, 3.412], [1.085, 2.519, 7.374], [1.309, 5.242, 4.083], [6.899, 9.414, 9.448], [6.538, 2.832, 10.712], [1.479, 5.41, 7.638], [4.998, 5.289, 6.43], [0.96, 9.144, 3.682], [5.977, 0.047, 1.364], [5.949, 6.644, 8.988], [3.307, 6.906, 5.618], [9.426, 4.035, 7.121], [3.112, 6.511, 9.901], [8.662, 9.075, 5.555], [5.464, 2.624, 5.064], [3.211, 5.134, 1.663], [0.162, 1.323, 2.799], [8.593, 7.083, 10.312], [4.068, 9.293, 3.006]]}}, "run_times": ["melt and quench on the learned potential PET-MAD-S 1.6 (with VASP's single points, to correct its pressure), 6 runs (98 to 101 atoms): 6,014 to 8,423 s each on 4 vCPUs (AMD EPYC).", "r²SCAN+rVV10 relaxation in VASP, 6 runs (98 to 101 atoms): 360 to 756 s each on 16 vCPUs (AMD EPYC, Intel Xeon).", "r²SCAN response to a field in VASP, 4 runs (100 to 101 atoms): 1,109 to 1,699 s each on 16 vCPUs (AMD EPYC, Intel Xeon).", "r²SCAN+rVV10 force constants in VASP, 4 runs (100 to 101 atoms): 394 to 684 s each on 16 vCPUs (AMD EPYC, Intel Xeon).", "r²SCAN+rVV10 elastic constants in VASP, 6 runs (98 to 101 atoms): 814 to 1,088 s each on 16 vCPUs (AMD EPYC, Intel Xeon).", "HSE06 levels in VASP, 4 runs (100 to 101 atoms): 140 to 217 s each on 16 vCPUs (AMD EPYC, Intel Xeon).", "r²SCAN optical spectrum in VASP, 4 runs (100 to 101 atoms): 568 to 705 s each on 16 vCPUs (AMD EPYC).", "r²SCAN response to a field in VASP (again, by damped steps, as the Born charges had missed their sum rule) (101 atoms): 1,323 s on 16 vCPUs (Intel Xeon)."]}